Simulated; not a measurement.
{"formula": "Ag2Cd3P10", "space_group": "R3m", "property": "point defect", "of": {"defect": "interstitial H"}, "method": {"name": "HSE06 supercell at one k-point, with the atoms held where r²SCAN left them after a search in PBEsol, and corrected for its size", "program": "VASP 6.6.1, with our DFT code for the band gap and the permittivities, and pydefect 0.10.1 for the correction"}, "notes": ["Charges from +1 to −1 were calculated, in a supercell of 60 atoms whose images lie 10.8 Å apart. There, at one mean-value k-point, away from Γ, VASP relaxed eleven defect structures with PBEsol, and then, with r²SCAN, the best at each charge that the defect held. A relaxation stops, often at its first step in the second functional, once it is predicted to gain under 4 meV more in the first or 8 meV in the second, and that gain is counted. One that runs out of steps may have up to 50 meV left. The size correction (after Kumagai and Oba) uses a static permittivity of 12.7 to 12.9 by axis.", "Only its likeliest places were calculated, so a lower one may have been missed. Only the nearest neighbours are listed, so longer bonds may be left out.", "The remaining notes are on the crystal's structure and ground state.", "The gap in r²SCAN is typically 20 to 30% too narrow, by our tests."], "values": {"host_band_gap_eV": 1.53, "stable_charges": [1, -1], "transition_levels": [{"charges": "+1/-1", "above_valence_band_eV": 1.11, "below_conduction_band_eV": 0.41}]}, "structure": {"cell": {"a": 7.642, "c": 18.471}, "sites": [["Ag", "3a", 0, 0, 0], ["Ag", "3a", 0, 0, 0.4004], ["Cd", "9b", 0.1288, 0.8712, 0.8713], ["P", "3a", 0, 0, 0.5343], ["P", "9b", 0.1598, 0.8402, 0.7293], ["P", "9b", 0.1773, 0.8227, 0.2408], ["P", "9b", 0.1782, 0.8218, 0.3592]], "relaxed_in": "r²SCAN", "starting_structure": "a guess, made by putting other elements into another crystal's structure, and relaxing or resizing it with learned potentials"}, "ground_state": {"method": "r²SCAN", "program": "our DFT code", "energy_above_hull_meV_per_atom": 0, "magnetic_order": "none"}, "notes_on_the_results": {"notes": ["VASP then ran HSE06 on three of the defect's structures and on the perfect cell, with the atoms held. Those are the states that were stable in r²SCAN or might become so, and the hybrid hasn't tested any other charge. The valence-band top is the perfect cell's highest level, moved by r²SCAN's step from its k-point to the true top, and the gap of 1.5 eV is HSE06's by our DFT code.", "As the Fermi level rises through the gap, the defect's charge goes from +1 to −1. (+1/−1) lies 1.11 eV above the valence-band top and 0.41 eV below the conduction-band bottom. It takes more than one electron at once (negative U), and there the charge 0 lies 0.39 eV higher by a hydrogen-like estimate.", "Counting from the valence-band top, the study from r²SCAN's energies, in the same gap, has (+1/−1) at 1.07 eV.", "At a charge of +1, it has 1 P at 1.42 Å. At a charge of −1, it has 1 P at 1.45 Å."], "on_the_method": {"known_error": "This sort of defect wasn't checked systematically, but donors' levels deeper than 0.1 eV were 0.3 eV from measured ones on average, and anion vacancies' 0.5 eV."}}, "run_times": {"this_property": ["Our DFT code, r²SCAN single point (15 atoms, 3×3×3 k-mesh): 4 s on 4 vCPUs (AMD EPYC).", "Our DFT code, HSE06 single point with band energies (15 atoms, 4×4×4 k-mesh, bands at 1 k-point): 99 s on 16 vCPUs (Intel Xeon).", "Our DFT code, r²SCAN single point with band energies (15 atoms, 4×4×4 k-mesh, bands at 4 k-points): 8 s on 4 vCPUs (AMD EPYC).", "Our DFT code, r²SCAN DFPT Γ-point phonons, permittivity and Born charges with their ground state (15 atoms, 4×4×4 k-mesh, further k-points of its own for the field's response): 64 s on 16 vCPUs (Intel Xeon).", "pydefect, finite-size charge corrections, 13 runs: 2 s each on 4 vCPUs, summing to 26 s.", "Its runs, timed or not, include those on the perfect crystal, and the semilocal search for the defect's structures."]}}